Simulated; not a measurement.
{"formula": "CuInSe2", "space_group": "I-42d", "property": "a calculation that gave no result", "of": "the paramagnet's gap, local moments and mass enhancement, from its d electrons' repulsion", "method": {"name": "DFT+DMFT, starting from the crystal as relaxed in r²SCAN", "program": "Quantum ESPRESSO 7.5", "settings": {"double_counting": "fixed", "kelvin": 600, "anion_u": true}, "in_general": "Dynamical mean-field theory solves open d shells' density–density repulsion by quantum Monte Carlo, without magnetic order, spin–orbit coupling or correlations between atoms. It starts from DFT, with a fixed U lowering anions' p levels. U is from linear response (±0.5 eV), and J 70% of the atom's. Gaps are mostly within 1 eV of measurement (Fe₂O₃'s is nearly doubled), γ within about threefold. Some Mott insulators stay metallic. Its bands are r²SCAN's, or PBEsol's if that loop fails, lets a d count run away or loses a high spin. In our tests its gaps on r²SCAN's and PBEsol's bands differed by up to about 0.8 eV, either way. On r²SCAN's its γ was lower in 9 of 10 metals, typically by 15%, and so further below measurement in 8. On r²SCAN's bands over a third of the high-spin oxides of Mn, Fe and Co didn't settle, and so got no values. On PBEsol's, the fluoride MnF₂'s gap is 2 to 4 eV too narrow. Quantum ESPRESSO gives the bands and U. TRIQS gives the orbitals and lattice sums, and w2dynamics the Monte Carlo, which TRIQS repeats. Our own scripts run the loop, fit the self-energy, and derive gaps, masses and γ."}, "notes": ["Its times may leave out other runs that it had begun."], "structure": {"cell": {"a": 5.803, "c": 11.672}, "sites": [["Cu", "4a", 0, 0, 0], ["In", "4b", 0, 0, 0.5], ["Se", "8d", 0.2203, 0.25, 0.125]], "relaxed_in": "r²SCAN", "starting_structure": "a measured one from the Crystallography Open Database"}, "notes_on_the_results": {"notes": ["In PBEsol without spin, the d shell of Cu has under 0.15 states in the nearest 1.5 eV of the filled bands or of the empty ones. That is this method's cut-off, so it finds no open shell to correlate."]}, "run_times": {"this_calculation": ["Quantum ESPRESSO, PBEsol ground state with its orbital projections (8 atoms): 33 s on 16 vCPUs (Intel Xeon)."]}}